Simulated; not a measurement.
{"formula": "HfAsTe", "space_group": "Immm", "property": "electric field gradients and quadrupole couplings", "method": {"name": "r²SCAN", "program": "dft", "known_error": "In our tests on 74 crystals, 83 quadrupole couplings of various elements lay typically 10% from the measured ones, and within 25% four times in five, though small ones can be far off."}, "notes": ["The gradients are for atoms at rest. Vzz is the tensor's principal value of largest size. A coupling is the size of eQVzz/h, for the isotope's tabulated quadrupole moment Q (Stone, IAEA, INDC(NDS)-0833, 2021).", "Spin–orbit coupling is left out, which can move the gradients at and beside Hf and Te. In our tests it moved some heavy elements' by next to nothing, and Bi's in Bi₂Se₃ by over half."], "caution": "Some of these results are doubtful; see the notes after them.", "values": {"sites": {"Hf": {"Vzz_1e21_V_per_m2": -9.77, "asymmetry": 0.04, "isotope": "177Hf", "quadrupole_coupling_size_MHz": 796, "highest_NQR_line_MHz": 171}, "As": {"Vzz_1e21_V_per_m2": 24.1, "asymmetry": 0.2, "Vzz_axis": "along b (towards a neighbouring As)", "isotope": "75As", "quadrupole_coupling_size_MHz": 181, "highest_NQR_line_MHz": 91.1}, "Te": {"Vzz_1e21_V_per_m2": 8.07, "asymmetry": 0.03}}}, "structure": {"cell": {"a": 3.723, "b": 5.409, "c": 13.408}, "sites": [["Hf", "4i", 0, 0, 0.3805], ["As", "4g", 0, 0.2425, 0], ["Te", "4j", 0.5, 0, 0.2098]], "relaxed_in": "r²SCAN", "starting_structure": "a calculated one, made by putting other elements into a structure from the Materials Project or the Crystallography Open Database and relaxing it with the learned potential PET-OMat"}, "ground_state": {"method": "r²SCAN", "program": "dft", "energy_above_hull_meV_per_atom": 22, "magnetic_order": "none"}, "notes_on_the_results": {"notes": ["By Löwdin's projections, As's p orbital along the axis of Vzz holds 0.97 electrons, and the two across it 1.32 each on average. These counts move charge from anions to cations, so they compare only between sites with like neighbours, and to about 0.03 electron. In our tests such counts followed large changes of a gradient, but not always those of about 10%.", "At Hf and Te, a coarser mesh of k-points may change the gradient by up to a quarter, or by 0.04 × 10²¹ V/m² where it is small."]}, "run_times": {"this_property": ["r²SCAN single point with electric field gradients, 2 runs (6 atoms): 15 s (1,536 k-points) and 20 s (3,072 k-points) on 16 vCPUs (AMD EPYC).", "r²SCAN single point (6 atoms, 800 k-points): 37 s on 4 vCPUs (AMD EPYC).", "Together these used 12 vCPU-minutes."]}}